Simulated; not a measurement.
{"formula": "AgCuZnGeTe4", "space_group": "I-4", "property": "electronic permittivity and Born charges", "method": {"name": "HSE06 perturbation theory, with the ions held, on the structure from r²SCAN+rVV10", "program": "dft", "known_error": "In our tests of HSE06 on 19 crystals without moments, the electronic permittivity was typically 2% from the measured one, and at worst 35% too low."}, "notes": ["HSE06, or a U, can also open a gap in a crystal that is really a metal, and an insulator's response then doesn't apply to it.", "The structure's stability wasn't tested in HSE06.", "The remaining notes are on the crystal's structure and ground state.", "The ground state's two gaps alone don't show whether spin–orbit coupling has inverted the bands.", "r²SCAN+rVV10 puts Cu's and Ag's filled d levels too high, so such a compound's gap is typically 0.6 to 1.1 eV too narrow, and can close."], "caution": "Some of these results are doubtful; see the notes after them.", "values": {"electronic_permittivity": null, "refractive_index": null, "principal_refractive_indices": null, "birefringence": null, "reflectance_below_the_gap": null, "electronic_polarisability_Å3_per_formula_unit": null, "electronic_permittivity_tensor": null, "born_charges_e": null}, "structure": {"cell": {"a": 6.098, "c": 12.204}, "sites": [["Ag", "2a", 0, 0, 0], ["Cu", "2b", 0, 0, 0.5], ["Zn", "2c", 0, 0.5, 0.25], ["Ge", "2d", 0, 0.5, 0.75], ["Te", "8g", 0.2345, 0.2393, 0.6236]], "relaxed_in": "r²SCAN+rVV10", "starting_structure": "a calculated one from the Open Quantum Materials Database"}, "ground_state": {"method": "r²SCAN+rVV10", "program": "dft", "energy_above_hull_meV_per_atom": 25, "magnetic_order": "none"}, "notes_on_the_results": {"notes": ["The numbers that follow are only as calculated, and are too unsure to count as results. The response to a field didn't converge with the k-points of our usual mesh, and no finer one was run.", "Electronic permittivity ε∞, with the ions held: 9.33 in the plane of a and b and 9.96 along c, with a mean of 9.54. Well below the gap and above the vibrations, the mean gives a refractive index of 3.089, and the birefringence is 0.101, with the higher index for a field along c.", "Born charges in e, as means over directions: Ag +1.02, Cu +0.83, Zn +2.29 (principal values +1.73, +2.56 and +2.56), Ge +2.26, Te −1.60 (principal values −2.52, −1.34 and −0.94).", "The crystal has no gap in r²SCAN+rVV10, and a separate run found one of 0.36 eV in HSE06. Band gap in HSE06, with spin–orbit coupling: 0.13 eV, against 0.36 eV without it.", "Where the gap without exact exchange is narrow or closed, as it is here, HSE06's electronic permittivity can be far off."]}, "run_times": {"this_property": ["HSE06 single point (8 atoms, 32 k-points): 21 s on 16 vCPUs (AMD EPYC).", "HSE06 DFPT permittivity and Born charges with their ground state (8 atoms, 32 k-points): 14 min on 16 vCPUs (AMD EPYC).", "Together these used 3.7 vCPU-hours."]}}